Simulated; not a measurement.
{"formula": "GaS", "space_group": "P6_3/mmc", "property": "the electronic permittivity and Born charges in a chosen functional, on the same structure", "method": {"name": "the electrons' response, starting from the crystal as relaxed in r²SCAN+rVV10", "program": "our DFT code", "settings": {"functional": "pbesol"}, "run_in": "PBEsol", "as_run": ["Our DFT code calculated the response to a field by perturbation theory in PBEsol, on the structure from r²SCAN+rVV10."], "by_quantity": ["birefringence: PBEsol, on the structure from r²SCAN+rVV10, of the electrons alone, at long wavelengths; in size", "electronic permittivity: PBEsol, on the structure from r²SCAN+rVV10", "refractive index: PBEsol, on the structure from r²SCAN+rVV10, of the electrons alone, at long wavelengths"], "in_general": "Perturbation theory in the chosen functional, with no U, gives the electrons' response to a uniform field, with local fields and exchange and correlation. The structure and magnetic order stay the ground state's, so a difference between functionals is the electrons' alone. Against about 20 crystals' measurements, the mean permittivity in PBEsol was typically 10% high, in r²SCAN 4% high and in HSE06 2% off, more at narrow gaps. Our DFT code, or in a repeat VASP, gives the permittivity and the Born charges, and our own scripts impose the crystal's symmetry and the charges' sum rule, and take square roots for the indices."}, "notes": ["Our DFT code calculated the response to a field by perturbation theory in PBEsol, on the structure from r²SCAN+rVV10."], "values": {"electronic_permittivity_in_PBEsol": 6.47, "refractive_index_in_PBEsol": 2.543, "birefringence_in_PBEsol": 0.351}, "structure": {"cell": {"a": 3.579, "c": 15.565}, "sites": [["Ga", "4f", "1/3", "2/3", 0.1717], ["S", "4f", "1/3", "2/3", 0.6029]], "relaxed_in": "r²SCAN+rVV10", "starting_structure": "a measured one from the Crystallography Open Database"}, "notes_on_the_results": {"notes": ["Electronic permittivity ε∞, with the ions held: 7.05 in the plane of a and b and 5.31 along c, with a mean of 6.47. Well below the gap and above the vibrations, the mean gives a refractive index of 2.543, and the birefringence is 0.351, with the lower index for a field along c.", "Born charges in e, as means over directions: Ga +1.80 (principal values +0.93, +2.24 and +2.24), S −1.80 (principal values −2.24, −2.24 and −0.93)."]}, "run_times": {"this_calculation": ["Our DFT code, PBEsol single point (8 atoms, 128 k-points): 2 s on 4 vCPUs (Intel Xeon).", "Our DFT code, PBEsol DFPT permittivity and Born charges with their ground state (8 atoms, 128 k-points, 784-point k-mesh for the field's response in a reduced basis): 1.8 min on 4 vCPUs (Intel Xeon).", "Together these used 7.1 vCPU-minutes."]}}